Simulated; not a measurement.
{"series": "On fluorides and fluorinated surfaces, a metal atom takes as many Me₂amd as its valence", "what_changes": "the surface", "about": "These values are gathered from the members' own records, and the series may have further members that aren't given here. A pair of members is compared in the methods that have both. The methods disagree on it if two put it in opposite orders, each by more than any stated margin, and it's otherwise too close to tell if one is within that margin. Signs are counted likewise. A percentage is null where the mean size is within the margin. Agreement between methods doesn't show that they're right.", "quantities": [{"quantity": "the energy to take up the last ligand from its acid, in eV", "methods_and_checks": ["A model of a step in thermal atomic layer etching. Materials and reagents are varied systematically, so this pair needn't be a known or workable etch. Each value is the energy of its equation's right side less the left, so a large positive one is a very unfavourable step. What isn't in square brackets is a gas. Each gas is the one written molecule, though some would condense or form dimers, as those of Al and Ga do strongly. Plane-wave PAW DFT, with no zero-point terms. Learned potentials proposed the structures, r²SCAN+rVV10 converged them, and any other method is a single point on those. RPBE has no dispersion term, so can put a state that dispersion binds, as it does a large adsorbed molecule, far too high. This sort missed our check against the temperatures at which chlorosilanes and TiCl₄ begin to etch fluoride powders, which tests only an order. Over 17 cases, the energy of an atom's whole removal from one flat face in r²SCAN+rVV10 put 28 of 38 like pairs (74%) in the measured order, where the mark was 75% and chance gives 50%. Those cases rest on seven slabs, and no other ligand or sort of surface was tested. With two or more ligands on the atom, one search alone can miss a far lower form. "], "members": [{"member": "BaF₂(111)", "note": "[Ba with 1 Me₂amd] + H(Me₂amd) → [Ba with 2 Me₂amd] + HF. Me₂amd is N,N'-dimethylacetamidinate.", "r²SCAN+rVV10": 1.17, "HSE06-D3(BJ)": 1.03, "rev-vdW-DF2": 1.21, "RPBE": 2.05, "ωB97M-V": 1.13}, {"member": "CaF₂(111)", "note": "[Ca with 1 Me₂amd] + H(Me₂amd) → [Ca with 2 Me₂amd] + HF. Me₂amd is N,N'-dimethylacetamidinate. By a learned potential, the surface with 2 Me₂amd on its Ca atom and 2 F fewer is metastable by about 0.3 eV.", "r²SCAN+rVV10": 1.19, "HSE06-D3(BJ)": 1.04, "rev-vdW-DF2": 1.22, "RPBE": 2.11, "ωB97M-V": 1.16}, {"member": "CdF₂(111)", "note": "[Cd with 1 Me₂amd] + H(Me₂amd) → [Cd with 2 Me₂amd] + HF. Me₂amd is N,N'-dimethylacetamidinate. By a learned potential, the surface with 2 Me₂amd on its Cd atom and 2 F fewer is metastable by about 0.8 eV.", "r²SCAN+rVV10": 0.14, "HSE06-D3(BJ)": 0.07, "RPBE": 1.29, "ωB97M-V": 0.13}, {"member": "GaF₃(01-12) at its fivefold site", "note": "[Ga with 2 Me₂amd] + H(Me₂amd) → [Ga with 3 Me₂amd] + HF. With 3 Me₂amd, the Ga atom has moved 2.2 Å from its site, and is already partly removed. Me₂amd is N,N'-dimethylacetamidinate. By a learned potential, the surface with 3 Me₂amd on its Ga atom and 3 F fewer is metastable by about 3.5 eV.", "r²SCAN+rVV10": 0.8, "HSE06-D3(BJ)": 0.56, "rev-vdW-DF2": 0.53, "ωB97M-V": 0.72}, {"member": "GaF₃(01-12) at its sixfold site", "note": "[Ga with 2 Me₂amd] + H(Me₂amd) → [Ga with 3 Me₂amd] + HF. With 3 Me₂amd, the Ga atom has moved 2.9 Å from its site, and is already partly removed. Me₂amd is N,N'-dimethylacetamidinate. By a learned potential, the surface with 2 Me₂amd on its Ga atom and 2 F fewer is metastable by about 1.7 eV.", "r²SCAN+rVV10": 0.56, "HSE06-D3(BJ)": 0.47, "rev-vdW-DF2": 0.47, "RPBE": 1.52, "ωB97M-V": 0.47}, {"member": "GaN(0001), with three F for every four top Ga atoms", "note": "[Ga with 2 Me₂amd] + H(Me₂amd) → [Ga with 3 Me₂amd] + HF. With 2 Me₂amd, the Ga atom has moved 5.2 Å from its site, and is already partly removed, with no bond left to the N of the crystal. With 3 Me₂amd, the Ga atom has moved 5.4 Å from its site, and is already partly removed, with no bond left to the N of the crystal. Me₂amd is N,N'-dimethylacetamidinate. By a learned potential, the surface with 3 Me₂amd on its Ga atom and 3 F fewer is metastable by about 3.8 eV. Its own record lists a doubt.", "r²SCAN+rVV10": -0.19, "HSE06-D3(BJ)": -0.27, "rev-vdW-DF2": -0.2, "ωB97M-V": -0.3}, {"member": "InF₃(01-12)", "note": "[In with 2 Me₂amd] + H(Me₂amd) → [In with 3 Me₂amd] + HF. With 2 Me₂amd, 2 of the surface's own F have gone to new sites, and that state's energy includes this, on which the methods can differ much. With 3 Me₂amd, the In atom has moved 2.1 Å from its site, and is already partly removed. Me₂amd is N,N'-dimethylacetamidinate. By a learned potential, the surface with 2 Me₂amd on its In atom and 2 F fewer is metastable by about 1.2 eV. Its own record lists a doubt.", "r²SCAN+rVV10": 0.45, "HSE06-D3(BJ)": 0.24, "rev-vdW-DF2": 0.28, "RPBE": 0.95}, {"member": "LaF₃(0001)", "note": "[La with 2 Me₂amd] + H(Me₂amd) → [La with 3 Me₂amd] + HF. With 3 Me₂amd, a ligand is mainly bonded to a neighbouring La atom. Me₂amd is N,N'-dimethylacetamidinate. By a learned potential, the surface with 3 Me₂amd on its La atom and 3 F fewer is metastable by about 1.2 eV. Its own record lists a doubt.", "r²SCAN+rVV10": 2.14, "HSE06-D3(BJ)": 1.98, "rev-vdW-DF2": 2.06, "RPBE": 3.23, "ωB97M-V": 2.12}, {"member": "LiF(100)", "note": "[surface] + H(Me₂amd) → [Li with 1 Me₂amd] + HF. Me₂amd is N,N'-dimethylacetamidinate.", "r²SCAN+rVV10": 2.19, "HSE06-D3(BJ)": 1.93, "rev-vdW-DF2": 2.12, "ωB97M-V": 2.14}, {"member": "MgF₂(110)", "note": "[Mg with 1 Me₂amd] + H(Me₂amd) → [Mg with 2 Me₂amd] + HF. Me₂amd is N,N'-dimethylacetamidinate. By a learned potential, the surface with 2 Me₂amd on its Mg atom and 2 F fewer is metastable by about 1.4 eV. Its own record lists a doubt.", "r²SCAN+rVV10": 1.82, "HSE06-D3(BJ)": 1.81, "rev-vdW-DF2": 1.85, "RPBE": 2.98, "ωB97M-V": 1.72}, {"member": "NiF₂(110)", "note": "[Ni with 1 Me₂amd] + H(Me₂amd) → [Ni with 2 Me₂amd] + HF. With 2 Me₂amd, a form with a ligand on a neighbouring atom may lie lower. Me₂amd is N,N'-dimethylacetamidinate. HSE06-D3(BJ) and rev-vdW-DF2 are less sure here. Its own record lists a doubt.", "r²SCAN+rVV10": 1.11, "HSE06-D3(BJ)": 1.27, "rev-vdW-DF2": 0.93, "RPBE": 2.19, "ωB97M-V": 1.12}, {"member": "ScF₃(100) at its fivefold site", "note": "[Sc with 2 Me₂amd] + H(Me₂amd) → [Sc with 3 Me₂amd] + HF. With 3 Me₂amd, the Sc atom has moved 3.4 Å from its site, and is already partly removed. Me₂amd is N,N'-dimethylacetamidinate. By a learned potential, the surface with 3 Me₂amd on its Sc atom and 3 F fewer is metastable by about 1.3 eV. Its own record lists a doubt.", "r²SCAN+rVV10": 0.75, "HSE06-D3(BJ)": 1.17, "rev-vdW-DF2": 0.94, "RPBE": 2.71, "ωB97M-V": 0.8}, {"member": "ScF₃(100) at its sixfold site", "note": "[Sc with 2 Me₂amd] + H(Me₂amd) → [Sc with 3 Me₂amd] + HF. With 3 Me₂amd, the Sc atom has moved 3.0 Å from its site, and is already partly removed. Me₂amd is N,N'-dimethylacetamidinate. By a learned potential, the surface with 3 Me₂amd on its Sc atom and 3 F fewer is metastable by about 1.4 eV. Its own record lists a doubt.", "HSE06-D3(BJ)": 1.41, "rev-vdW-DF2": 1.36, "RPBE": 2.19, "ωB97M-V": 1.5}, {"member": "SrF₂(111)", "note": "[Sr with 1 Me₂amd] + H(Me₂amd) → [Sr with 2 Me₂amd] + HF. Me₂amd is N,N'-dimethylacetamidinate.", "r²SCAN+rVV10": 1.28, "HSE06-D3(BJ)": 1.11, "rev-vdW-DF2": 1.3, "RPBE": 2.12, "ωB97M-V": 1.24}, {"member": "YF₃(010)", "note": "[Y with 2 Me₂amd] + H(Me₂amd) → [Y with 3 Me₂amd] + HF. With 3 Me₂amd, the Y atom has moved 2.6 Å from its site, and is already partly removed. Me₂amd is N,N'-dimethylacetamidinate. By a learned potential, the surface with 3 Me₂amd on its Y atom and 3 F fewer is metastable by about 1.6 eV.", "r²SCAN+rVV10": 2.53, "HSE06-D3(BJ)": 2.23, "rev-vdW-DF2": 2.24, "RPBE": 2.3, "ωB97M-V": 2.55}, {"member": "ZnF₂(110)", "note": "[Zn with 1 Me₂amd] + H(Me₂amd) → [Zn with 2 Me₂amd] + HF. Me₂amd is N,N'-dimethylacetamidinate. By a learned potential, the surface with 2 Me₂amd on its Zn atom and 2 F fewer is metastable by about 0.8 eV.", "r²SCAN+rVV10": 0.45, "HSE06-D3(BJ)": 0.52, "rev-vdW-DF2": 0.43, "RPBE": 1.65, "ωB97M-V": 0.41}, {"member": "ZnF₂(110) with one added ZnF₂ unit", "note": "[Zn with 1 Me₂amd] + H(Me₂amd) → [Zn with 2 Me₂amd] + HF. Me₂amd is N,N'-dimethylacetamidinate.", "r²SCAN+rVV10": -0.33, "HSE06-D3(BJ)": -0.4, "rev-vdW-DF2": -0.36, "RPBE": 0.47, "ωB97M-V": -0.33}, {"member": "amorphous AlF₃", "note": "[Al with 2 Me₂amd] + H(Me₂amd) → [Al with 3 Me₂amd] + HF. With 2 Me₂amd, 1 of the surface's own F has gone to a new site, and that state's energy includes this, on which the methods can differ much. With 3 Me₂amd, the Al atom has moved 3.0 Å from its site, and is already partly removed. Me₂amd is N,N'-dimethylacetamidinate. By a learned potential, the surface with 3 Me₂amd on its Al atom and 3 F fewer is metastable by about 1.2 eV. Its own record lists a doubt.", "r²SCAN+rVV10": 1.5, "rev-vdW-DF2": 1.3, "RPBE": 1.81, "ωB97M-V": 1.34}, {"member": "amorphous AlOF", "note": "[Al with 2 Me₂amd] + H(Me₂amd) → [Al with 3 Me₂amd] + HF. It starts from a rebuilt surface, 0.21 eV below the prepared one in r²SCAN+rVV10, in which the Al atom has 4 F and 2 O as neighbours. An O and an F have also traded sites about 5 Å from that atom, which gives 0.05 eV of that gain. With 2 Me₂amd, 1 of the surface's own O has changed site. That state's energy includes this, on which the methods can differ much. With 3 Me₂amd, 1 of the surface's own O has changed site. That state's energy includes this, on which the methods can differ much. With 3 Me₂amd, the Al atom has moved 5.3 Å from its place in the rebuilt surface, and is already partly removed. Me₂amd is N,N'-dimethylacetamidinate. By a learned potential, the surface with 3 Me₂amd on its Al atom and 3 F fewer is metastable by about 1.3 eV. Its own record lists a doubt.", "HSE06-D3(BJ)": 1.5, "rev-vdW-DF2": 1.52, "RPBE": 1.43, "ωB97M-V": 1.7}, {"member": "amorphous Al₂O₃ with 7.2 F per nm²", "note": "[Al with 2 Me₂amd] + H(Me₂amd) → [Al with 3 Me₂amd] + HF. With 2 Me₂amd, the Al atom has moved 2.9 Å from its site. With 3 Me₂amd, the Al atom has moved 2.4 Å from its site, and is already partly removed. Me₂amd is N,N'-dimethylacetamidinate. The whole face can rebuild to a lower form. Its own record lists a doubt.", "r²SCAN+rVV10": 1.53, "HSE06-D3(BJ)": 1.26, "rev-vdW-DF2": 1.44, "RPBE": 2.34, "ωB97M-V": 1.52}, {"member": "amorphous GaF₃", "note": "[Ga with 2 Me₂amd] + H(Me₂amd) → [Ga with 3 Me₂amd] + HF. With 3 Me₂amd, the Ga atom has moved 3.9 Å from its site, and is already partly removed. Me₂amd is N,N'-dimethylacetamidinate. By a learned potential, the surface with 3 Me₂amd on its Ga atom and 3 F fewer is metastable by about 0.8 eV. Its own record lists a doubt.", "r²SCAN+rVV10": 0.28, "HSE06-D3(BJ)": 0.26, "rev-vdW-DF2": 0.04, "RPBE": 0.55}, {"member": "fluorinated bixbyite In₂O₃(111), with 3.4 F per nm²", "note": "[In with 2 Me₂amd] + H(Me₂amd) → [In with 3 Me₂amd] + HF. With 2 Me₂amd, 1 of the surface's own F has gone to a new site, and that state's energy includes this, on which the methods can differ much. With 3 Me₂amd, the In atom has moved 6.2 Å from its site, and is already partly removed. Me₂amd is N,N'-dimethylacetamidinate. By a learned potential, the surface with 3 Me₂amd on its In atom and 3 F fewer is metastable by about 2.4 eV.", "r²SCAN+rVV10": 1.8, "HSE06-D3(BJ)": 1.71, "rev-vdW-DF2": 1.46, "RPBE": 2.03, "ωB97M-V": 1.83}, {"member": "fluorinated wurtzite ZnO(10-10), with 11.9 F per nm²", "note": "[Zn with 1 Me₂amd] + H(Me₂amd) → [Zn with 2 Me₂amd] + HF. With 1 Me₂amd, 1 of the surface's own O has changed site. That state's energy includes this, on which the methods can differ much. With 1 Me₂amd, the Zn atom has moved 4.6 Å from its site, and is already partly removed. With 2 Me₂amd, 1 of the surface's own O has changed site. That state's energy includes this, on which the methods can differ much. With 2 Me₂amd, the Zn atom has moved 4.2 Å from its site, and is already partly removed. Me₂amd is N,N'-dimethylacetamidinate. The whole face can rebuild to a lower form. Its own record lists a doubt.", "r²SCAN+rVV10": -0.68, "HSE06-D3(BJ)": -0.6, "rev-vdW-DF2": -0.48, "RPBE": 0.87, "ωB97M-V": -0.71}, {"member": "fluorinated α-Al₂O₃(0001), with 10.2 F per nm²", "note": "[Al with 2 Me₂amd] + H(Me₂amd) → [Al with 3 Me₂amd] + HF. It starts from a rebuilt surface, 0.97 eV below the prepared one in r²SCAN+rVV10, in which the Al atom has moved 5.5 Å and has 3 F and 3 O as neighbours. Me₂amd is N,N'-dimethylacetamidinate. By a learned potential, the surface with 3 Me₂amd on its Al atom and 3 F fewer is metastable by about 0.5 eV. Its own record lists a doubt.", "r²SCAN+rVV10": 1.23, "HSE06-D3(BJ)": 1.14, "rev-vdW-DF2": 1.24, "RPBE": 2.59, "ωB97M-V": 1.12}, {"member": "fluorinated α-Al₂O₃(0001), with 15.3 F per nm²", "note": "[Al with 2 Me₂amd] + H(Me₂amd) → [Al with 3 Me₂amd] + HF. With 2 Me₂amd, the Al atom has moved 3.0 Å from its site, and is already partly removed. With 3 Me₂amd, the Al atom has moved 5.2 Å from its site, and is already partly removed. Me₂amd is N,N'-dimethylacetamidinate. Its own record lists a doubt.", "r²SCAN+rVV10": 1.61, "HSE06-D3(BJ)": 1.57, "rev-vdW-DF2": 1.55, "ωB97M-V": 1.46}, {"member": "fluorinated β-Ga₂O₃(010), with 11.6 F per nm²", "note": "[Ga with 2 Me₂amd] + H(Me₂amd) → [Ga with 3 Me₂amd] + HF. On the surface GaC₁₂H₂₇N₆ is held as a cation, with a Bader charge of +0.5. With 3 Me₂amd, the Ga atom has moved 3.4 Å from its site, and is already partly removed. Me₂amd is N,N'-dimethylacetamidinate. By a learned potential, the surface with 3 Me₂amd on its Ga atom and 3 F fewer is metastable by about 1.1 eV. The whole face can rebuild to a lower form. Its own record lists a doubt.", "r²SCAN+rVV10": 0.96, "HSE06-D3(BJ)": 0.52, "rev-vdW-DF2": 0.54, "RPBE": 0.44, "ωB97M-V": 0.88}, {"member": "α-AlF₃(01-12) at its fivefold site", "note": "[Al with 2 Me₂amd] + H(Me₂amd) → [Al with 3 Me₂amd] + HF. With 3 Me₂amd, the Al atom has moved 2.1 Å from its site, and is already partly removed. Me₂amd is N,N'-dimethylacetamidinate. By a learned potential, the surface with 2 Me₂amd on its Al atom and 2 F fewer is metastable by about 2.5 eV.", "r²SCAN+rVV10": 1.1, "rev-vdW-DF2": 0.88, "ωB97M-V": 1.04}, {"member": "α-AlF₃(01-12) at its sixfold site", "note": "[Al with 2 Me₂amd] + H(Me₂amd) → [Al with 3 Me₂amd] + HF. Me₂amd is N,N'-dimethylacetamidinate. By a learned potential, the surface with 2 Me₂amd on its Al atom and 2 F fewer is metastable by about 2.3 eV.", "r²SCAN+rVV10": 1.37, "HSE06-D3(BJ)": 1.17, "rev-vdW-DF2": 1.23, "ωB97M-V": 1.33}, {"member": "α-AlF₃(01-12) with one added AlF₃ unit", "note": "[Al with 2 Me₂amd] + H(Me₂amd) → [Al with 3 Me₂amd] + HF. With 3 Me₂amd, the Al atom has moved 2.1 Å from its site. Me₂amd is N,N'-dimethylacetamidinate. By a learned potential, the surface with 3 Me₂amd on its Al atom and 3 F fewer is metastable by about 1.5 eV.", "r²SCAN+rVV10": 1.01, "HSE06-D3(BJ)": 1.05, "rev-vdW-DF2": 1.08, "ωB97M-V": 0.87}, {"member": "α-AlF₃(11-20)", "note": "[Al with 2 Me₂amd] + H(Me₂amd) → [Al with 3 Me₂amd] + HF. Me₂amd is N,N'-dimethylacetamidinate. By a learned potential, the surface with 3 Me₂amd on its Al atom and 3 F fewer is metastable by about 1.8 eV.", "r²SCAN+rVV10": 1.57, "rev-vdW-DF2": 1.66, "RPBE": 3.19, "ωB97M-V": 1.41}, {"member": "β-PbF₂(111)", "note": "[Pb with 1 Me₂amd] + H(Me₂amd) → [Pb with 2 Me₂amd] + HF. With 1 Me₂amd, 1 of the surface's own F has gone to a new site, and that state's energy includes this, on which the methods can differ much. With 2 Me₂amd, 1 of the surface's own F has gone to a new site, and that state's energy includes this, on which the methods can differ much. Me₂amd is N,N'-dimethylacetamidinate. With a first anionic ligand this site rebuilds locally, which in three cases gained only 0.1 to 0.2 eV in r²SCAN+rVV10. The other methods probably differ mostly over that, and not over the exchange. The vacancy rebuilds likewise. The whole face can rebuild to a lower form. Its own record lists a doubt.", "r²SCAN+rVV10": 0.77, "HSE06-D3(BJ)": 0.57, "rev-vdW-DF2": 0.7, "RPBE": 1.52, "ωB97M-V": 0.72}]}, {"quantity": "the energy for the atom to leave with its ligands, in eV", "methods_and_checks": ["A model of a step in thermal atomic layer etching. Materials and reagents are varied systematically, so this pair needn't be a known or workable etch. Each value is the energy of its equation's right side less the left, so a large positive one is a very unfavourable step. What isn't in square brackets is a gas. Each gas is the one written molecule, though some would condense or form dimers, as those of Al and Ga do strongly. Plane-wave PAW DFT, with no zero-point terms. Learned potentials proposed the structures, r²SCAN+rVV10 converged them, and any other method is a single point on those. RPBE has no dispersion term, so can put a state that dispersion binds, as it does a large adsorbed molecule, far too high. This sort missed our check against the temperatures at which chlorosilanes and TiCl₄ begin to etch fluoride powders, which tests only an order. Over 17 cases, the energy of an atom's whole removal from one flat face in r²SCAN+rVV10 put 28 of 38 like pairs (74%) in the measured order, where the mark was 75% and chance gives 50%. Those cases rest on seven slabs, and no other ligand or sort of surface was tested. With two or more ligands on the atom, one search alone can miss a far lower form. "], "members": [{"member": "BaF₂(111)", "note": "[Ba with 2 Me₂amd] → [vacancy] + Ba(Me₂amd)₂.", "r²SCAN+rVV10": 4.91, "HSE06-D3(BJ)": 4.97, "rev-vdW-DF2": 4.36, "RPBE": 1.88, "ωB97M-V": 5.09}, {"member": "CaF₂(111)", "note": "[Ca with 2 Me₂amd] → [vacancy] + Ca(Me₂amd)₂. By a learned potential, the surface with 2 Me₂amd on its Ca atom and 2 F fewer is metastable by about 0.3 eV.", "r²SCAN+rVV10": 4.68, "HSE06-D3(BJ)": 4.77, "rev-vdW-DF2": 4.05, "RPBE": 1.54, "ωB97M-V": 4.77}, {"member": "CdF₂(111)", "note": "[Cd with 2 Me₂amd] → [vacancy] + Cd(Me₂amd)₂. By a learned potential, the surface with 2 Me₂amd on its Cd atom and 2 F fewer is metastable by about 0.8 eV.", "r²SCAN+rVV10": 4.35, "HSE06-D3(BJ)": 3.84, "rev-vdW-DF2": 3.43, "RPBE": 0.33, "ωB97M-V": 4.26}, {"member": "GaF₃(01-12) at its fivefold site", "note": "[Ga with 3 Me₂amd] → [vacancy] + Ga(Me₂amd)₃. With 3 Me₂amd, the Ga atom has moved 2.2 Å from its site, and is already partly removed. By a learned potential, the surface with 3 Me₂amd on its Ga atom and 3 F fewer is metastable by about 3.5 eV. In r²SCAN+rVV10 the vacancy can heal by 1.1 eV.", "r²SCAN+rVV10": 5.01, "HSE06-D3(BJ)": 4.3, "rev-vdW-DF2": 4.07, "ωB97M-V": 5.06}, {"member": "GaF₃(01-12) at its sixfold site", "note": "[Ga with 3 Me₂amd] → [vacancy] + Ga(Me₂amd)₃. With 3 Me₂amd, the Ga atom has moved 2.9 Å from its site, and is already partly removed. By a learned potential, the surface with 3 Me₂amd on its Ga atom and 3 F fewer is metastable by about 1.5 eV. In r²SCAN+rVV10 the vacancy can heal by 1.0 eV.", "r²SCAN+rVV10": 5.34, "HSE06-D3(BJ)": 4.57, "rev-vdW-DF2": 4.25, "RPBE": -0.19, "ωB97M-V": 5.33}, {"member": "InF₃(01-12)", "note": "[In with 3 Me₂amd] → [vacancy] + In(Me₂amd)₃. With 3 Me₂amd, the In atom has moved 2.1 Å from its site, and is already partly removed. By a learned potential, the surface with 3 Me₂amd on its In atom and 3 F fewer is metastable by about 0.9 eV. Its own record lists a doubt.", "r²SCAN+rVV10": 3.61, "HSE06-D3(BJ)": 3.36, "rev-vdW-DF2": 2.96, "RPBE": -0.43, "ωB97M-V": 3.7}, {"member": "LaF₃(0001)", "note": "[La with 3 Me₂amd] → [vacancy] + La(Me₂amd)₃. With 3 Me₂amd, a ligand is mainly bonded to a neighbouring La atom. By a learned potential, the surface with 3 Me₂amd on its La atom and 3 F fewer is metastable by about 1.2 eV. Its own record lists a doubt.", "r²SCAN+rVV10": 4.22, "HSE06-D3(BJ)": 4.05, "rev-vdW-DF2": 3.32, "RPBE": -1.39, "ωB97M-V": 4.44}, {"member": "LiF(100)", "note": "[Li with 1 Me₂amd] → [vacancy] + Li(Me₂amd).", "r²SCAN+rVV10": 2.4, "HSE06-D3(BJ)": 2.68, "rev-vdW-DF2": 2.14, "RPBE": 1.21, "ωB97M-V": 2.38}, {"member": "MgF₂(110)", "note": "[Mg with 2 Me₂amd] → [vacancy] + Mg(Me₂amd)₂. By a learned potential, the surface with 2 Me₂amd on its Mg atom and 2 F fewer is metastable by about 1.4 eV. In r²SCAN+rVV10 the vacancy can heal by 1.0 eV. Its own record lists a doubt.", "r²SCAN+rVV10": 4.14, "HSE06-D3(BJ)": 3.92, "rev-vdW-DF2": 3.38, "RPBE": 0.54, "ωB97M-V": 4.12}, {"member": "NiF₂(110)", "note": "[Ni with 2 Me₂amd] → [vacancy] + Ni(Me₂amd)₂. With 2 Me₂amd, a form with a ligand on a neighbouring atom may lie lower. The Ni ion's spin changes, on which methods differ much. In r²SCAN+rVV10 the vacancy can heal by 0.9 eV. HSE06-D3(BJ) and rev-vdW-DF2 are less sure here. Its own record lists a doubt.", "r²SCAN+rVV10": 4.49, "HSE06-D3(BJ)": 3.89, "rev-vdW-DF2": 2.91, "ωB97M-V": 4.63}, {"member": "ScF₃(100) at its fivefold site", "note": "[Sc with 3 Me₂amd] → [vacancy] + Sc(Me₂amd)₃. With 3 Me₂amd, the Sc atom has moved 3.4 Å from its site, and is already partly removed. By a learned potential, the surface with 3 Me₂amd on its Sc atom and 3 F fewer is metastable by about 1.3 eV. In r²SCAN+rVV10 the vacancy can heal by 0.5 eV. Its own record lists a doubt.", "r²SCAN+rVV10": 4.18, "HSE06-D3(BJ)": 4.02, "rev-vdW-DF2": 3.6, "RPBE": 0.47, "ωB97M-V": 4.17}, {"member": "ScF₃(100) at its sixfold site", "note": "[Sc with 3 Me₂amd] → [vacancy] + Sc(Me₂amd)₃. With 3 Me₂amd, the Sc atom has moved 3.0 Å from its site, and is already partly removed. By a learned potential, the surface with 3 Me₂amd on its Sc atom and 3 F fewer is metastable by about 1.4 eV. Its own record lists a doubt.", "r²SCAN+rVV10": 3.58, "HSE06-D3(BJ)": 3.84, "rev-vdW-DF2": 3.23, "RPBE": 0.76, "ωB97M-V": 3.55}, {"member": "SrF₂(111)", "note": "[Sr with 2 Me₂amd] → [vacancy] + Sr(Me₂amd)₂.", "r²SCAN+rVV10": 4.96, "HSE06-D3(BJ)": 5.06, "rev-vdW-DF2": 4.39, "RPBE": 2.02, "ωB97M-V": 5.04}, {"member": "YF₃(010)", "note": "[Y with 3 Me₂amd] → [vacancy] + Y(Me₂amd)₃. With 3 Me₂amd, the Y atom has moved 2.6 Å from its site, and is already partly removed. By a learned potential, the surface with 3 Me₂amd on its Y atom and 3 F fewer is metastable by about 1.6 eV.", "r²SCAN+rVV10": 3.61, "HSE06-D3(BJ)": 3.23, "rev-vdW-DF2": 2.86, "RPBE": -0.95, "ωB97M-V": 3.74}, {"member": "ZnF₂(110)", "note": "[Zn with 2 Me₂amd] → [vacancy] + Zn(Me₂amd)₂. By a learned potential, the surface with 2 Me₂amd on its Zn atom and 2 F fewer is metastable by about 0.8 eV. In r²SCAN+rVV10 the vacancy can heal by 0.7 eV.", "r²SCAN+rVV10": 4.08, "HSE06-D3(BJ)": 3.44, "rev-vdW-DF2": 3.23, "RPBE": -0.03, "ωB97M-V": 3.98}, {"member": "ZnF₂(110) with one added ZnF₂ unit", "note": "[Zn with 2 Me₂amd] → [vacancy] + Zn(Me₂amd)₂.", "r²SCAN+rVV10": 3.38, "HSE06-D3(BJ)": 2.89, "rev-vdW-DF2": 2.72, "RPBE": -0.07, "ωB97M-V": 3.3}, {"member": "amorphous AlF₃", "note": "[Al with 3 Me₂amd] → [vacancy] + Al(Me₂amd)₃. With 3 Me₂amd, the Al atom has moved 3.0 Å from its site, and is already partly removed. By a learned potential, the surface with 3 Me₂amd on its Al atom and 3 F fewer is metastable by about 1.2 eV. Its own record lists a doubt.", "r²SCAN+rVV10": 3.79, "HSE06-D3(BJ)": 3.57, "rev-vdW-DF2": 3.29, "RPBE": 0.54, "ωB97M-V": 3.97}, {"member": "amorphous AlOF", "note": "[Al with 3 Me₂amd] → [vacancy] + Al(Me₂amd)₃. It starts from a rebuilt surface, 0.21 eV below the prepared one in r²SCAN+rVV10, in which the Al atom has 4 F and 2 O as neighbours. An O and an F have also traded sites about 5 Å from that atom, which gives 0.05 eV of that gain. With 3 Me₂amd, 1 of the surface's own O has changed site. That state's energy includes this, on which the methods can differ much. With 3 Me₂amd, the Al atom has moved 5.3 Å from its place in the rebuilt surface, and is already partly removed. Around the vacancy, 1 of the surface's own O has changed site. That state's energy includes this, on which the methods can differ much. By a learned potential, the surface with 3 Me₂amd on its Al atom and 3 F fewer is metastable by about 1.3 eV. In r²SCAN+rVV10 the vacancy can heal by 0.8 eV. Its own record lists a doubt.", "r²SCAN+rVV10": 4.0, "HSE06-D3(BJ)": 3.76, "rev-vdW-DF2": 3.11, "ωB97M-V": 4.07}, {"member": "amorphous Al₂O₃ with 7.2 F per nm²", "note": "[Al with 3 Me₂amd] → [vacancy] + Al(Me₂amd)₃. With 3 Me₂amd, the Al atom has moved 2.4 Å from its site, and is already partly removed. The whole face can rebuild to a lower form. Its own record lists a doubt.", "r²SCAN+rVV10": 3.09, "HSE06-D3(BJ)": 3.19, "rev-vdW-DF2": 2.63, "RPBE": -0.2, "ωB97M-V": 3.2}, {"member": "amorphous GaF₃", "note": "[Ga with 3 Me₂amd] → [vacancy] + Ga(Me₂amd)₃. With 3 Me₂amd, the Ga atom has moved 3.9 Å from its site, and is already partly removed. By a learned potential, the surface with 3 Me₂amd on its Ga atom and 3 F fewer is metastable by about 0.8 eV. In r²SCAN+rVV10 the vacancy can heal by 0.1 eV. Its own record lists a doubt.", "r²SCAN+rVV10": 4.01, "HSE06-D3(BJ)": 3.63, "rev-vdW-DF2": 3.61, "RPBE": 1.02, "ωB97M-V": 4.15}, {"member": "fluorinated bixbyite In₂O₃(111), with 3.4 F per nm²", "note": "[In with 3 Me₂amd] → [vacancy] + In(Me₂amd)₃. With 3 Me₂amd, the In atom has moved 6.2 Å from its site, and is already partly removed. By a learned potential, the surface with 3 Me₂amd on its In atom and 3 F fewer is metastable by about 2.4 eV.", "r²SCAN+rVV10": 3.57, "HSE06-D3(BJ)": 3.48, "rev-vdW-DF2": 2.75, "RPBE": -1.17, "ωB97M-V": 3.83}, {"member": "fluorinated wurtzite ZnO(10-10), with 11.9 F per nm²", "note": "[Zn with 2 Me₂amd] → [vacancy] + Zn(Me₂amd)₂. With 2 Me₂amd, 1 of the surface's own O has changed site. That state's energy includes this, on which the methods can differ much. With 2 Me₂amd, the Zn atom has moved 4.2 Å from its site, and is already partly removed. Around the vacancy, 1 of the surface's own O has changed site. That state's energy includes this, on which the methods can differ much. The whole face can rebuild to a lower form. Its own record lists a doubt.", "r²SCAN+rVV10": 4.13, "HSE06-D3(BJ)": 3.73, "rev-vdW-DF2": 3.35, "RPBE": 0.49, "ωB97M-V": 4.11}, {"member": "fluorinated α-Al₂O₃(0001), with 10.2 F per nm²", "note": "[Al with 3 Me₂amd] → [vacancy] + Al(Me₂amd)₃. It starts from a rebuilt surface, 0.97 eV below the prepared one in r²SCAN+rVV10, in which the Al atom has moved 5.5 Å and has 3 F and 3 O as neighbours. By a learned potential, the surface with 3 Me₂amd on its Al atom and 3 F fewer is metastable by about 0.5 eV. Its own record lists a doubt.", "r²SCAN+rVV10": 5.41, "HSE06-D3(BJ)": 5.46, "rev-vdW-DF2": 4.73, "RPBE": 1.14, "ωB97M-V": 5.64}, {"member": "fluorinated α-Al₂O₃(0001), with 15.3 F per nm²", "note": "[Al with 3 Me₂amd] → [vacancy] + Al(Me₂amd)₃. With 3 Me₂amd, the Al atom has moved 5.2 Å from its site, and is already partly removed. Its own record lists a doubt.", "r²SCAN+rVV10": 1.36, "HSE06-D3(BJ)": 1.35, "rev-vdW-DF2": 1.05, "ωB97M-V": 1.59}, {"member": "fluorinated β-Ga₂O₃(010), with 11.6 F per nm²", "note": "[Ga with 3 Me₂amd] → [vacancy] + Ga(Me₂amd)₃. On the surface GaC₁₂H₂₇N₆ is held as a cation, with a Bader charge of +0.5. With 3 Me₂amd, the Ga atom has moved 3.4 Å from its site, and is already partly removed. By a learned potential, the surface with 3 Me₂amd on its Ga atom and 3 F fewer is metastable by about 1.1 eV. In r²SCAN+rVV10 the vacancy can heal by 1.2 eV. The whole face can rebuild to a lower form. Its own record lists a doubt.", "r²SCAN+rVV10": 5.47, "HSE06-D3(BJ)": 5.3, "rev-vdW-DF2": 4.82, "RPBE": 1.74, "ωB97M-V": 5.71}, {"member": "α-AlF₃(01-12) at its fivefold site", "note": "[Al with 3 Me₂amd] → [vacancy] + Al(Me₂amd)₃. With 3 Me₂amd, the Al atom has moved 2.1 Å from its site, and is already partly removed. By a learned potential, the surface with 3 Me₂amd on its Al atom and 3 F fewer is metastable by about 2.3 eV. In r²SCAN+rVV10 the vacancy can heal by 0.7 eV.", "r²SCAN+rVV10": 4.76, "HSE06-D3(BJ)": 4.09, "rev-vdW-DF2": 3.85, "RPBE": -0.11, "ωB97M-V": 4.81}, {"member": "α-AlF₃(01-12) at its sixfold site", "note": "[Al with 3 Me₂amd] → [vacancy] + Al(Me₂amd)₃. By a learned potential, the surface with 3 Me₂amd on its Al atom and 3 F fewer is metastable by about 1.4 eV. In r²SCAN+rVV10 the vacancy can heal by 0.8 eV.", "r²SCAN+rVV10": 4.76, "HSE06-D3(BJ)": 4.16, "rev-vdW-DF2": 3.76, "ωB97M-V": 4.81}, {"member": "α-AlF₃(01-12) with one added AlF₃ unit", "note": "[Al with 3 Me₂amd] → [vacancy] + Al(Me₂amd)₃. With 3 Me₂amd, the Al atom has moved 2.1 Å from its site. By a learned potential, the surface with 3 Me₂amd on its Al atom and 3 F fewer is metastable by about 1.5 eV.", "r²SCAN+rVV10": 3.57, "HSE06-D3(BJ)": 3.11, "rev-vdW-DF2": 2.84, "ωB97M-V": 3.68}, {"member": "α-AlF₃(11-20)", "note": "[Al with 3 Me₂amd] → [vacancy] + Al(Me₂amd)₃. By a learned potential, the surface with 3 Me₂amd on its Al atom and 3 F fewer is metastable by about 1.8 eV. In r²SCAN+rVV10 the vacancy can heal by 0.9 eV.", "r²SCAN+rVV10": 4.97, "HSE06-D3(BJ)": 4.27, "rev-vdW-DF2": 3.85, "RPBE": -0.61, "ωB97M-V": 5.03}, {"member": "β-PbF₂(111)", "note": "[Pb with 2 Me₂amd] → [vacancy] + Pb(Me₂amd)₂. With 2 Me₂amd, 1 of the surface's own F has gone to a new site, and that state's energy includes this, on which the methods can differ much. With a first anionic ligand this site rebuilds locally, which in three cases gained only 0.1 to 0.2 eV in r²SCAN+rVV10. The other methods probably differ mostly over that, and not over the exchange. The vacancy rebuilds likewise. The whole face can rebuild to a lower form. Its own record lists a doubt.", "r²SCAN+rVV10": 1.86, "HSE06-D3(BJ)": 2.13, "rev-vdW-DF2": 1.9, "RPBE": -0.07, "ωB97M-V": 1.95}]}, {"quantity": "the energy of the whole removal from this site, in eV", "methods_and_checks": ["A model of a step in thermal atomic layer etching. Materials and reagents are varied systematically, so this pair needn't be a known or workable etch. Each value is the energy of its equation's right side less the left, so a large positive one is a very unfavourable step. What isn't in square brackets is a gas. Each gas is the one written molecule, though some would condense or form dimers, as those of Al and Ga do strongly. Plane-wave PAW DFT, with no zero-point terms. Learned potentials proposed the structures, r²SCAN+rVV10 converged them, and any other method is a single point on those. RPBE has no dispersion term, so can put a state that dispersion binds, as it does a large adsorbed molecule, far too high. This sort missed our check against the temperatures at which chlorosilanes and TiCl₄ begin to etch fluoride powders, which tests only an order. Over 17 cases, the energy of an atom's whole removal from one flat face in r²SCAN+rVV10 put 28 of 38 like pairs (74%) in the measured order, where the mark was 75% and chance gives 50%. Those cases rest on seven slabs, and no other ligand or sort of surface was tested. With two or more ligands on the atom, one search alone can miss a far lower form. "], "members": [{"member": "BaF₂(111)", "note": "[surface] + 2 H(Me₂amd) → [vacancy] + Ba(Me₂amd)₂ + 2 HF.", "r²SCAN+rVV10": 7.39, "HSE06-D3(BJ)": 7.14, "rev-vdW-DF2": 6.94, "RPBE": 5.96, "ωB97M-V": 7.52}, {"member": "CaF₂(111)", "note": "[surface] + 2 H(Me₂amd) → [vacancy] + Ca(Me₂amd)₂ + 2 HF.", "r²SCAN+rVV10": 7.2, "HSE06-D3(BJ)": 6.97, "rev-vdW-DF2": 6.64, "RPBE": 5.65, "ωB97M-V": 7.26}, {"member": "CdF₂(111)", "note": "[surface] + 2 H(Me₂amd) → [vacancy] + Cd(Me₂amd)₂ + 2 HF.", "r²SCAN+rVV10": 4.64, "HSE06-D3(BJ)": 4.0, "rev-vdW-DF2": 3.75, "RPBE": 2.7, "ωB97M-V": 4.58}, {"member": "GaF₃(01-12) at its fivefold site", "note": "[surface] + 3 H(Me₂amd) → [vacancy] + Ga(Me₂amd)₃ + 3 HF. In r²SCAN+rVV10 the vacancy can heal by 1.1 eV.", "r²SCAN+rVV10": 4.83, "HSE06-D3(BJ)": 4.19, "rev-vdW-DF2": 3.84, "RPBE": 3.1, "ωB97M-V": 4.66}, {"member": "GaF₃(01-12) at its sixfold site", "note": "[surface] + 3 H(Me₂amd) → [vacancy] + Ga(Me₂amd)₃ + 3 HF. In r²SCAN+rVV10 the vacancy can heal by 1.0 eV.", "r²SCAN+rVV10": 4.74, "HSE06-D3(BJ)": 4.07, "rev-vdW-DF2": 3.73, "RPBE": 2.88, "ωB97M-V": 4.5}, {"member": "InF₃(01-12)", "note": "[surface] + 3 H(Me₂amd) → [vacancy] + In(Me₂amd)₃ + 3 HF. Its own record lists a doubt.", "r²SCAN+rVV10": 4.25, "HSE06-D3(BJ)": 3.69, "rev-vdW-DF2": 3.36, "RPBE": 2.7, "ωB97M-V": 4.08}, {"member": "LaF₃(0001)", "note": "[surface] + 3 H(Me₂amd) → [vacancy] + La(Me₂amd)₃ + 3 HF. Its own record lists a doubt.", "r²SCAN+rVV10": 8.1, "HSE06-D3(BJ)": 7.39, "rev-vdW-DF2": 7.16, "RPBE": 5.39, "ωB97M-V": 8.17}, {"member": "LiF(100)", "note": "[surface] + H(Me₂amd) → [vacancy] + Li(Me₂amd) + HF.", "r²SCAN+rVV10": 4.6, "HSE06-D3(BJ)": 4.61, "rev-vdW-DF2": 4.26, "RPBE": 3.72, "ωB97M-V": 4.53}, {"member": "MgF₂(110)", "note": "[surface] + 2 H(Me₂amd) → [vacancy] + Mg(Me₂amd)₂ + 2 HF. In r²SCAN+rVV10 the vacancy can heal by 1.0 eV. Its own record lists a doubt.", "r²SCAN+rVV10": 6.37, "HSE06-D3(BJ)": 6.03, "rev-vdW-DF2": 5.71, "RPBE": 4.81, "ωB97M-V": 6.18}, {"member": "NiF₂(110)", "note": "[surface] + 2 H(Me₂amd) → [vacancy] + Ni(Me₂amd)₂ + 2 HF. The Ni ion's spin changes, on which methods differ much. In r²SCAN+rVV10 the vacancy can heal by 0.9 eV. HSE06-D3(BJ) and rev-vdW-DF2 are less sure here. Its own record lists a doubt.", "r²SCAN+rVV10": 4.68, "HSE06-D3(BJ)": 4.42, "rev-vdW-DF2": 2.77, "RPBE": 2.05, "ωB97M-V": 4.92}, {"member": "ScF₃(100) at its fivefold site", "note": "[surface] + 3 H(Me₂amd) → [vacancy] + Sc(Me₂amd)₃ + 3 HF. In r²SCAN+rVV10 the vacancy can heal by 0.5 eV. Its own record lists a doubt.", "r²SCAN+rVV10": 6.12, "HSE06-D3(BJ)": 6.4, "rev-vdW-DF2": 5.95, "RPBE": 6.4, "ωB97M-V": 6.06}, {"member": "ScF₃(100) at its sixfold site", "note": "[surface] + 3 H(Me₂amd) → [vacancy] + Sc(Me₂amd)₃ + 3 HF. Its own record lists a doubt.", "r²SCAN+rVV10": 5.65, "HSE06-D3(BJ)": 5.95, "rev-vdW-DF2": 5.51, "RPBE": 6.02, "ωB97M-V": 5.56}, {"member": "SrF₂(111)", "note": "[surface] + 2 H(Me₂amd) → [vacancy] + Sr(Me₂amd)₂ + 2 HF.", "r²SCAN+rVV10": 7.64, "HSE06-D3(BJ)": 7.38, "rev-vdW-DF2": 7.12, "RPBE": 6.15, "ωB97M-V": 7.67}, {"member": "YF₃(010)", "note": "[surface] + 3 H(Me₂amd) → [vacancy] + Y(Me₂amd)₃ + 3 HF.", "r²SCAN+rVV10": 7.62, "HSE06-D3(BJ)": 6.84, "rev-vdW-DF2": 6.73, "RPBE": 5.22, "ωB97M-V": 7.62}, {"member": "ZnF₂(110)", "note": "[surface] + 2 H(Me₂amd) → [vacancy] + Zn(Me₂amd)₂ + 2 HF. In r²SCAN+rVV10 the vacancy can heal by 0.7 eV.", "r²SCAN+rVV10": 3.95, "HSE06-D3(BJ)": 3.45, "rev-vdW-DF2": 3.15, "RPBE": 2.16, "ωB97M-V": 3.82}, {"member": "ZnF₂(110) with one added ZnF₂ unit", "note": "[surface] + 2 H(Me₂amd) → [vacancy] + Zn(Me₂amd)₂ + 2 HF.", "r²SCAN+rVV10": 2.49, "HSE06-D3(BJ)": 2.02, "rev-vdW-DF2": 1.84, "RPBE": 1.05, "ωB97M-V": 2.37}, {"member": "amorphous AlF₃", "note": "[surface] + 3 H(Me₂amd) → [vacancy] + Al(Me₂amd)₃ + 3 HF. Its own record lists a doubt.", "r²SCAN+rVV10": 5.33, "HSE06-D3(BJ)": 4.66, "rev-vdW-DF2": 4.61, "RPBE": 3.98, "ωB97M-V": 5.14}, {"member": "amorphous AlOF", "note": "[surface] + 3 H(Me₂amd) → [vacancy] + Al(Me₂amd)₃ + 3 HF. It starts from a rebuilt surface, 0.21 eV below the prepared one in r²SCAN+rVV10, in which the Al atom has 4 F and 2 O as neighbours. An O and an F have also traded sites about 5 Å from that atom, which gives 0.05 eV of that gain. Around the vacancy, 1 of the surface's own O has changed site. That state's energy includes this, on which the methods can differ much. In r²SCAN+rVV10 the vacancy can heal by 0.8 eV. Its own record lists a doubt.", "r²SCAN+rVV10": 6.5, "HSE06-D3(BJ)": 5.97, "rev-vdW-DF2": 5.51, "RPBE": 4.35, "ωB97M-V": 6.35}, {"member": "amorphous Al₂O₃ with 7.2 F per nm²", "note": "[surface] + 3 H(Me₂amd) → [vacancy] + Al(Me₂amd)₃ + 3 HF. The whole face can rebuild to a lower form. Its own record lists a doubt.", "r²SCAN+rVV10": 4.26, "HSE06-D3(BJ)": 3.94, "rev-vdW-DF2": 3.69, "RPBE": 3.3, "ωB97M-V": 4.1}, {"member": "amorphous GaF₃", "note": "[surface] + 3 H(Me₂amd) → [vacancy] + Ga(Me₂amd)₃ + 3 HF. In r²SCAN+rVV10 the vacancy can heal by 0.1 eV. Its own record lists a doubt.", "r²SCAN+rVV10": 3.17, "HSE06-D3(BJ)": 2.74, "rev-vdW-DF2": 2.56, "RPBE": 2.51, "ωB97M-V": 3.09}, {"member": "fluorinated bixbyite In₂O₃(111), with 3.4 F per nm²", "note": "[surface] + 3 H(Me₂amd) → [vacancy] + In(Me₂amd)₃ + 3 HF.", "r²SCAN+rVV10": 6.04, "HSE06-D3(BJ)": 5.45, "rev-vdW-DF2": 5.06, "RPBE": 4.09, "ωB97M-V": 6.08}, {"member": "fluorinated wurtzite ZnO(10-10), with 11.9 F per nm²", "note": "[surface] + 2 H(Me₂amd) → [vacancy] + Zn(Me₂amd)₂ + 2 HF. Around the vacancy, 1 of the surface's own O has changed site. That state's energy includes this, on which the methods can differ much. The whole face can rebuild to a lower form. Its own record lists a doubt.", "r²SCAN+rVV10": 2.69, "HSE06-D3(BJ)": 2.45, "rev-vdW-DF2": 2.27, "RPBE": 1.74}, {"member": "fluorinated α-Al₂O₃(0001), with 10.2 F per nm²", "note": "[surface] + 3 H(Me₂amd) → [vacancy] + Al(Me₂amd)₃ + 3 HF. It starts from a rebuilt surface, 0.97 eV below the prepared one in r²SCAN+rVV10, in which the Al atom has moved 5.5 Å and has 3 F and 3 O as neighbours. Its own record lists a doubt.", "r²SCAN+rVV10": 5.39, "HSE06-D3(BJ)": 5.02, "rev-vdW-DF2": 4.81, "RPBE": 4.41, "ωB97M-V": 5.24}, {"member": "fluorinated α-Al₂O₃(0001), with 15.3 F per nm²", "note": "[surface] + 3 H(Me₂amd) → [vacancy] + Al(Me₂amd)₃ + 3 HF. Its own record lists a doubt.", "r²SCAN+rVV10": 5.79, "HSE06-D3(BJ)": 5.33, "rev-vdW-DF2": 4.93, "RPBE": 4.0, "ωB97M-V": 5.61}, {"member": "fluorinated β-Ga₂O₃(010), with 11.6 F per nm²", "note": "[surface] + 3 H(Me₂amd) → [vacancy] + Ga(Me₂amd)₃ + 3 HF. In r²SCAN+rVV10 the vacancy can heal by 1.2 eV. The whole face can rebuild to a lower form. Its own record lists a doubt.", "r²SCAN+rVV10": 5.04, "HSE06-D3(BJ)": 4.31, "rev-vdW-DF2": 4.09, "RPBE": 3.03, "ωB97M-V": 5.01}, {"member": "α-AlF₃(01-12) at its fivefold site", "note": "[surface] + 3 H(Me₂amd) → [vacancy] + Al(Me₂amd)₃ + 3 HF. In r²SCAN+rVV10 the vacancy can heal by 0.7 eV.", "r²SCAN+rVV10": 6.63, "HSE06-D3(BJ)": 5.96, "rev-vdW-DF2": 5.68, "RPBE": 4.79, "ωB97M-V": 6.41}, {"member": "α-AlF₃(01-12) at its sixfold site", "note": "[surface] + 3 H(Me₂amd) → [vacancy] + Al(Me₂amd)₃ + 3 HF. In r²SCAN+rVV10 the vacancy can heal by 0.8 eV.", "r²SCAN+rVV10": 6.7, "HSE06-D3(BJ)": 6.03, "rev-vdW-DF2": 5.74, "RPBE": 4.87, "ωB97M-V": 6.47}, {"member": "α-AlF₃(01-12) with one added AlF₃ unit", "note": "[surface] + 3 H(Me₂amd) → [vacancy] + Al(Me₂amd)₃ + 3 HF.", "r²SCAN+rVV10": 4.45, "HSE06-D3(BJ)": 3.92, "rev-vdW-DF2": 3.78, "RPBE": 3.37, "ωB97M-V": 4.26}, {"member": "α-AlF₃(11-20)", "note": "[surface] + 3 H(Me₂amd) → [vacancy] + Al(Me₂amd)₃ + 3 HF. In r²SCAN+rVV10 the vacancy can heal by 0.9 eV.", "r²SCAN+rVV10": 5.22, "HSE06-D3(BJ)": 4.64, "rev-vdW-DF2": 4.45, "RPBE": 3.79, "ωB97M-V": 5.0}, {"member": "β-PbF₂(111)", "note": "[surface] + 2 H(Me₂amd) → [vacancy] + Pb(Me₂amd)₂ + 2 HF. With a first anionic ligand this site rebuilds locally, which in three cases gained only 0.1 to 0.2 eV in r²SCAN+rVV10. The other methods probably differ mostly over that, and not over the exchange. The vacancy rebuilds likewise. The whole face can rebuild to a lower form. Its own record lists a doubt.", "r²SCAN+rVV10": 3.32, "HSE06-D3(BJ)": 3.58, "rev-vdW-DF2": 3.83, "RPBE": 3.91, "ωB97M-V": 3.41}]}, {"quantity": "the energy of the whole removal from the bulk crystal, in eV", "methods_and_checks": ["A model of a step in thermal atomic layer etching. Materials and reagents are varied systematically, so this pair needn't be a known or workable etch. Each value is the energy of its equation's right side less the left, so a large positive one is a very unfavourable step. What isn't in square brackets is a gas. Each gas is the one written molecule, though some would condense or form dimers, as those of Al and Ga do strongly. Plane-wave PAW DFT, with no zero-point terms. Learned potentials proposed the structures, r²SCAN+rVV10 converged them, and any other method is a single point on those. RPBE has no dispersion term, so can put a state that dispersion binds, as it does a large adsorbed molecule, far too high. This sort missed our check against the temperatures at which chlorosilanes and TiCl₄ begin to etch fluoride powders, which tests only an order. Over 17 cases, the energy of an atom's whole removal from one flat face in r²SCAN+rVV10 put 28 of 38 like pairs (74%) in the measured order, where the mark was 75% and chance gives 50%. Those cases rest on seven slabs, and no other ligand or sort of surface was tested. With two or more ligands on the atom, one search alone can miss a far lower form. "], "members": [{"member": "BaF₂(111)", "note": "[Ba's share of the crystal] + 2 H(Me₂amd) → Ba(Me₂amd)₂ + 2 HF. It doesn't depend on the face.", "r²SCAN+rVV10": 5.45, "HSE06-D3(BJ)": 5.29, "rev-vdW-DF2": 5.12, "RPBE": 4.44, "ωB97M-V": 5.47}, {"member": "CaF₂(111)", "note": "[Ca's share of the crystal] + 2 H(Me₂amd) → Ca(Me₂amd)₂ + 2 HF. It doesn't depend on the face.", "r²SCAN+rVV10": 5.26, "HSE06-D3(BJ)": 5.08, "rev-vdW-DF2": 4.84, "RPBE": 4.1, "ωB97M-V": 5.2}, {"member": "CdF₂(111)", "note": "[Cd's share of the crystal] + 2 H(Me₂amd) → Cd(Me₂amd)₂ + 2 HF. It doesn't depend on the face.", "r²SCAN+rVV10": 3.17, "HSE06-D3(BJ)": 2.73, "rev-vdW-DF2": 2.49, "RPBE": 1.79, "ωB97M-V": 3.06}, {"member": "GaF₃(01-12) at its fivefold site", "note": "[Ga's share of the crystal] + 3 H(Me₂amd) → Ga(Me₂amd)₃ + 3 HF. It doesn't depend on the face.", "r²SCAN+rVV10": 3.0, "HSE06-D3(BJ)": 2.49, "rev-vdW-DF2": 2.32, "RPBE": 1.96, "ωB97M-V": 2.86}, {"member": "GaF₃(01-12) at its sixfold site", "note": "[Ga's share of the crystal] + 3 H(Me₂amd) → Ga(Me₂amd)₃ + 3 HF. It doesn't depend on the face.", "r²SCAN+rVV10": 3.0, "HSE06-D3(BJ)": 2.49, "rev-vdW-DF2": 2.32, "RPBE": 1.96, "ωB97M-V": 2.86}, {"member": "InF₃(01-12)", "note": "[In's share of the crystal] + 3 H(Me₂amd) → In(Me₂amd)₃ + 3 HF. It doesn't depend on the face. Its own record lists a doubt.", "r²SCAN+rVV10": 3.06, "HSE06-D3(BJ)": 2.61, "rev-vdW-DF2": 2.45, "RPBE": 2.15, "ωB97M-V": 2.91}, {"member": "LaF₃(0001)", "note": "[La's share of the crystal] + 3 H(Me₂amd) → La(Me₂amd)₃ + 3 HF. It doesn't depend on the face. Its own record lists a doubt.", "r²SCAN+rVV10": 6.36, "HSE06-D3(BJ)": 5.92, "rev-vdW-DF2": 5.77, "RPBE": 4.72, "ωB97M-V": 6.4}, {"member": "LiF(100)", "note": "[Li's share of the crystal] + H(Me₂amd) → Li(Me₂amd) + HF. It doesn't depend on the face.", "r²SCAN+rVV10": 3.44, "HSE06-D3(BJ)": 3.5, "rev-vdW-DF2": 3.2, "RPBE": 2.8, "ωB97M-V": 3.39}, {"member": "MgF₂(110)", "note": "[Mg's share of the crystal] + 2 H(Me₂amd) → Mg(Me₂amd)₂ + 2 HF. It doesn't depend on the face. Its own record lists a doubt.", "r²SCAN+rVV10": 4.53, "HSE06-D3(BJ)": 4.31, "rev-vdW-DF2": 4.1, "RPBE": 3.48, "ωB97M-V": 4.41}, {"member": "NiF₂(110)", "note": "[Ni's share of the crystal] + 2 H(Me₂amd) → Ni(Me₂amd)₂ + 2 HF. The Ni ion's spin changes, on which methods differ much. It doesn't depend on the face. Its own record lists a doubt.", "r²SCAN+rVV10": 2.71, "HSE06-D3(BJ)": 2.61, "rev-vdW-DF2": 1.25, "RPBE": 0.96, "ωB97M-V": 2.93}, {"member": "ScF₃(100) at its fivefold site", "note": "[Sc's share of the crystal] + 3 H(Me₂amd) → Sc(Me₂amd)₃ + 3 HF. It doesn't depend on the face. Its own record lists a doubt.", "r²SCAN+rVV10": 4.84, "HSE06-D3(BJ)": 4.57, "rev-vdW-DF2": 4.44, "RPBE": 4.31, "ωB97M-V": 4.76}, {"member": "ScF₃(100) at its sixfold site", "note": "[Sc's share of the crystal] + 3 H(Me₂amd) → Sc(Me₂amd)₃ + 3 HF. It doesn't depend on the face. Its own record lists a doubt.", "r²SCAN+rVV10": 4.84, "HSE06-D3(BJ)": 4.57, "rev-vdW-DF2": 4.44, "RPBE": 4.31, "ωB97M-V": 4.76}, {"member": "SrF₂(111)", "note": "[Sr's share of the crystal] + 2 H(Me₂amd) → Sr(Me₂amd)₂ + 2 HF. It doesn't depend on the face.", "r²SCAN+rVV10": 5.48, "HSE06-D3(BJ)": 5.31, "rev-vdW-DF2": 5.1, "RPBE": 4.39, "ωB97M-V": 5.43}, {"member": "YF₃(010)", "note": "[Y's share of the crystal] + 3 H(Me₂amd) → Y(Me₂amd)₃ + 3 HF. It doesn't depend on the face.", "r²SCAN+rVV10": 5.87, "HSE06-D3(BJ)": 5.37, "rev-vdW-DF2": 5.25, "RPBE": 4.33, "ωB97M-V": 5.78}, {"member": "ZnF₂(110)", "note": "[Zn's share of the crystal] + 2 H(Me₂amd) → Zn(Me₂amd)₂ + 2 HF. It doesn't depend on the face.", "r²SCAN+rVV10": 2.78, "HSE06-D3(BJ)": 2.44, "rev-vdW-DF2": 2.22, "RPBE": 1.6, "ωB97M-V": 2.7}, {"member": "ZnF₂(110) with one added ZnF₂ unit", "note": "[Zn's share of the crystal] + 2 H(Me₂amd) → Zn(Me₂amd)₂ + 2 HF. It doesn't depend on the face.", "r²SCAN+rVV10": 2.78, "HSE06-D3(BJ)": 2.44, "rev-vdW-DF2": 2.22, "RPBE": 1.6, "ωB97M-V": 2.7}, {"member": "α-AlF₃(01-12) at its fivefold site", "note": "[Al's share of the crystal] + 3 H(Me₂amd) → Al(Me₂amd)₃ + 3 HF. It doesn't depend on the face.", "r²SCAN+rVV10": 4.37, "HSE06-D3(BJ)": 3.87, "rev-vdW-DF2": 3.76, "RPBE": 3.36, "ωB97M-V": 4.2}, {"member": "α-AlF₃(01-12) at its sixfold site", "note": "[Al's share of the crystal] + 3 H(Me₂amd) → Al(Me₂amd)₃ + 3 HF. It doesn't depend on the face.", "r²SCAN+rVV10": 4.37, "HSE06-D3(BJ)": 3.87, "rev-vdW-DF2": 3.76, "RPBE": 3.36, "ωB97M-V": 4.2}, {"member": "α-AlF₃(01-12) with one added AlF₃ unit", "note": "[Al's share of the crystal] + 3 H(Me₂amd) → Al(Me₂amd)₃ + 3 HF. It doesn't depend on the face.", "r²SCAN+rVV10": 4.37, "HSE06-D3(BJ)": 3.87, "rev-vdW-DF2": 3.76, "RPBE": 3.36, "ωB97M-V": 4.2}, {"member": "α-AlF₃(11-20)", "note": "[Al's share of the crystal] + 3 H(Me₂amd) → Al(Me₂amd)₃ + 3 HF. It doesn't depend on the face.", "r²SCAN+rVV10": 4.37, "HSE06-D3(BJ)": 3.87, "rev-vdW-DF2": 3.76, "RPBE": 3.36, "ωB97M-V": 4.2}, {"member": "β-PbF₂(111)", "note": "[Pb's share of the crystal] + 2 H(Me₂amd) → Pb(Me₂amd)₂ + 2 HF. It doesn't depend on the face. Its own record lists a doubt.", "r²SCAN+rVV10": 3.05, "HSE06-D3(BJ)": 2.84, "rev-vdW-DF2": 2.81, "RPBE": 2.38, "ωB97M-V": 3.04}], "agreement": {"margin": 0.03, "all methods but RPBE": {"on_each_member's_sign": {"agree": 21, "disagree": 0}, "on_each_pair's_order": {"agree": 193, "disagree": 5, "too_close_to_tell": 12}}, "all methods": {"on_each_member's_sign": {"agree": 21, "disagree": 0}, "on_each_pair's_order": {"agree": 184, "disagree": 12, "too_close_to_tell": 14}}, "HSE06-D3(BJ) against r²SCAN+rVV10": {"on_each_member's_sign": {"agree": 21, "disagree": 0}, "on_each_pair's_order": {"agree": 193, "disagree": 5, "too_close_to_tell": 12}, "mean_difference": -0.336, "mean_absolute_difference_as_percent_of_the_mean_size": 8.2, "mean_absolute_difference_in_changes_between_members_as_percent_of_their_mean_size": 14.3}, "rev-vdW-DF2 against r²SCAN+rVV10": {"on_each_member's_sign": {"agree": 21, "disagree": 0}, "on_each_pair's_order": {"agree": 198, "disagree": 1, "too_close_to_tell": 11}, "mean_difference": -0.558, "mean_absolute_difference_as_percent_of_the_mean_size": 13.5, "mean_absolute_difference_in_changes_between_members_as_percent_of_their_mean_size": 17.9}, "ωB97M-V against r²SCAN+rVV10": {"on_each_member's_sign": {"agree": 21, "disagree": 0}, "on_each_pair's_order": {"agree": 193, "disagree": 4, "too_close_to_tell": 13}, "mean_difference": -0.0781, "mean_absolute_difference_in_changes_between_members_as_percent_of_their_mean_size": 7.2}, "RPBE against r²SCAN+rVV10": {"on_each_member's_sign": {"agree": 21, "disagree": 0}, "on_each_pair's_order": {"agree": 189, "disagree": 8, "too_close_to_tell": 13}, "mean_difference": -1.07, "mean_absolute_difference_as_percent_of_the_mean_size": 25.7, "mean_absolute_difference_in_changes_between_members_as_percent_of_their_mean_size": 27.3}}}]}